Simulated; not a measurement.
{"property": "XPS core-level shifts at a defect", "host": "4H-SiC", "formula": "SiC", "space_group": "P6_3mc", "defect": "B on a site of Si next to P on a site of Si", "symbol": "B_Si–P_Si(0)", "charge": 0, "series": ["Core-level shifts of B in 4H-SiC", "Core-level shifts of P in 4H-SiC", "Core-level shifts of the host's atoms around a guest on a site of Si next to P on a site of Si in 4H-SiC"], "method": "Every value is calculated by DFT, and not measured, in the plane-wave PAW program VASP 6.6.1. The cell has 160 sites, on a lattice from r²SCAN in our DFT code, with one mean-value k-point, a cutoff of 410 eV and the PAW files B_GW, C, P_GW and Si_GW. The start is the lowest state of this charge in an earlier search of many sites, shapes and spins, in r²SCAN and HSE06. Its relaxation is in the meta-GGA r²SCAN, as a closed shell. That state's bonds, charges and core levels are used to choose at most three atoms, within 5.5 Å of the defect. On that structure, r²SCAN, the screened hybrid HSE06 and the GGA PBEsol give each one's binding energy as the difference of two total energies (ΔSCF), without and with a whole core hole. Its electron leaves the cell, the valence electrons relax, and the atoms and the other core electrons are held. The hole has no spin, and there is no spin–orbit coupling. Such an energy holds a constant of the PAW file, so only its shift is given, from a reference in the same supercell. Our own code aligns each cell with the perfect one by its far atoms' core levels, and takes out the potential of a charged defect's images, as Kumagai and Oba's point charges (Phys. Rev. B 89, 195205) in the crystal's calculated static permittivity. Bader charges are from critic2, with the smooth valence density summed in the whole density's basins, so they can differ from all-electron ones. The warm-ups start from neutral atoms' density, which in a charged cell draws a harmless warning from VASP's mixer (BRMIX).", "definitions": "A positive shift is to a higher binding energy. It's that between two peaks of one sample, with one Fermi level, in the limit of few defects. A defect that moves the Fermi level also moves all the peaks together, which isn't counted. A charged defect's own potential is counted, with no screening by free carriers or by a nearby defect of the other sign. The initial-state part is from the Kohn–Sham core level in the ground state, and the screening part is the rest, which is negative where the electrons screen the hole better than at the reference. The final state is the one that an SCF with a closed shell reached, and there are no satellites, widths or intensities. Few atoms lie beside a dilute defect, so a shift doesn't show that its peak could be seen. A small v is a vacancy.", "lab_check": "This method missed its lab check, whose mark was a mean miss of 25%. On 36 shifts of a host's atom with one or two known bonds changed, r²SCAN's mean miss was 0.63 eV, or 56% of the measured shifts' mean size (59% in HSE06 and 52% in PBEsol). Of the 34 that were measured at 0.3 eV or more, it gave 33 the right sign and 1 almost no shift, but it gave the smaller shift of Si–H in silicon the wrong sign. All are lines of O, C, Si, Ge or As, so no metal's line was checked, and none was measured at a lone defect in a bulk crystal. They are of the same bond at a surface, at an interface or in a film, where its strain, screening and charge differ. Our shift was too large in 13 of the 14 where our defect was charged (mostly O–H), and too small in 15 of the 22 where it was neutral. On 6 shifts between two forms of a guest, mostly in heavily doped or implanted samples, r²SCAN's mean miss was 2.55 eV (89%), with every sign right. Most of that miss is from two shifts in SiO₂ between forms of opposite charge, which it made about 2.5 times too large.", "known_error": "In our tests in r²SCAN, a cell about twice as large moved 35 shifts at 16 charged defects by a mean 0.02 eV (1.5% of their mean size) and at most 0.08, and 12 shifts at 6 neutral ones by a mean 0.04 eV (6%) and at most 0.15, at a deep defect in silicon. A cutoff of 600 eV with harder PAW files for the light elements moved 20 shifts by a mean 0.01 eV (0.7%). Like atoms' core levels in the perfect cells differ by up to 0.04 eV, and mostly by under 0.01, so a shift of under 0.1 eV means little. Searching 61 defects again, with three times the random moves, found a lower state at 7 of their 183 stable charges (4%).", "notes": ["In our test on one pair of gas molecules, the frozen core of this PAW file for B made the B 1s shift 7% larger than all-electron ΔSCF's in PySCF.", "In our tests on a few gas molecules, the frozen core of this PAW file for P made P 2p shifts about 8% larger than all-electron ΔSCF's in PySCF."], "lines": [{"line": "B 1s", "atom": "B1", "which": "the defect's own B", "neighbours_in_r²SCAN": "4 C at 1.74 to 1.84 Å", "Bader_charge_in_r²SCAN_e": 1.7, "against": "the line of B_Si(-1) in the same crystal", "shift_eV": {"r²SCAN": 0.51, "HSE06": 0.52, "PBEsol": 0.49}, "agreement_between_methods": "The three methods agree on the sign. They span 0.03 eV, or 6% of their mean size.", "parts_in_r²SCAN_eV": {"initial_state": 0.5, "screening": 0.01}, "alignment_and_images_included_in_r²SCAN_eV": 0.34, "reference_sites_in_r²SCAN": [{"neighbours": "4 C at 1.77 to 1.78 Å", "Bader_charge_e": 1.7}]}, {"line": "P 2p", "atom": "P2", "which": "the defect's own P", "neighbours_in_r²SCAN": "4 C at 1.82 to 1.84 Å", "Bader_charge_in_r²SCAN_e": 2.26, "against": "the line of P_Si(+1) in the same crystal", "shift_eV": {"r²SCAN": -0.53, "HSE06": -0.53, "PBEsol": -0.5}, "agreement_between_methods": "The three methods agree on the sign. They span 0.03 eV, or 6% of their mean size.", "parts_in_r²SCAN_eV": {"initial_state": -0.52, "screening": -0.01}, "alignment_and_images_included_in_r²SCAN_eV": -0.41, "reference_sites_in_r²SCAN": [{"neighbours": "4 C at 1.82 Å", "Bader_charge_e": 2.33}]}, {"line": "C 1s", "atom": "C6", "which": "the C whose bonds the defect changes most, or one of several such, which is on or near a site of its own, 1.8 Å from the nearest part of the defect", "neighbours_in_r²SCAN": "1 P at 1.82 Å, 1 B at 1.84 Å and 2 Si at 1.91 Å", "Bader_charge_in_r²SCAN_e": -2.28, "against": "the line of C on the same kind of site in the perfect crystal", "shift_eV": {"r²SCAN": 0.51, "HSE06": 0.53, "PBEsol": 0.51}, "shift_from_the_mean_line_of_all_its_sites_eV": {"r²SCAN": 0.49, "HSE06": 0.51, "PBEsol": 0.48}, "agreement_between_methods": "The three methods agree on the sign. They span 0.02 eV, or 4% of their mean size.", "parts_in_r²SCAN_eV": {"initial_state": 0.63, "screening": -0.12}, "alignment_and_images_included_in_r²SCAN_eV": -0.07, "reference_sites_in_r²SCAN": [{"is_this_atom's": true, "share": 0.5, "neighbours": "4 Si at 1.88 to 1.90 Å", "Bader_charge_e": -2.73, "shift_from_the_mean_eV": -0.03}, {"share": 0.5, "neighbours": "4 Si at 1.89 Å", "Bader_charge_e": -2.73, "shift_from_the_mean_eV": 0.03}]}], "structure_in_r²SCAN": {"shape": "One B lies on a 4-fold site of Si, with 4 C at 1.74 to 1.84 Å. One P lies on a 4-fold site of Si, with 4 C at 1.82 to 1.84 Å. Those two atoms are 3.04 Å apart. The site of Si that holds B is of kind 2 of 2, which has 4 C at 1.89 to 1.90 Å in the perfect crystal. The site of Si that holds P is of kind 1 of 2, which has 4 C at 1.88 to 1.89 Å in the perfect crystal.", "largest_force_eV_per_Å": 0.03, "triplet_above_the_closed_shell_at_this_structure_and_k_point_eV": 3.0, "nearest_and_most_shifted_atoms": {"columns": "atom, x, y and z (Å from the defect's middle), Bader charge (e), and initial-state shift (eV; B 1s, C 1s, P 2p and Si 2p) from its own site in the perfect crystal, or for one of the defect's own atoms from its reference", "rows": ["B1 0.001 -0.864 -1.253 +1.70 +0.50", "P2 0.000 0.864 1.253 +2.26 -0.52", "C3 -0.001 0.780 -1.830 -2.60 -0.17", "C4 -1.436 -1.707 -1.813 -2.58 -0.22", "C5 1.437 -1.710 -1.812 -2.58 -0.20", "C6 0.001 -0.823 0.582 -2.28 +0.63", "C7 1.485 1.749 0.682 -2.48 +0.78", "C8 -1.486 1.750 0.682 -2.47 +0.78", "C9 -0.001 0.887 3.096 -2.46 +0.85", "Si10 1.505 1.734 -1.250 +2.71 -0.01", "Si11 -1.506 1.738 -1.250 +2.71 -0.01", "Si12 -0.001 0.870 -3.717 +2.73 -0.18", "Si13 1.516 -1.756 -3.703 +2.72 -0.18", "Si14 -1.516 -1.756 -3.704 +2.72 -0.19", "Si15 -3.028 -0.883 -1.234 +2.71 -0.17", "Si16 -1.528 -1.752 1.262 +2.72 +0.02", "Si17 0.001 2.682 3.793 +2.71 +0.20"]}, "references": {"B_Si(-1)": "One B lies on a 4-fold site of Si, with 4 C at 1.77 to 1.78 Å. The site of Si that holds B is of kind 2 of 2, which has 4 C at 1.89 to 1.90 Å in the perfect crystal.", "P_Si(+1)": "One P lies on a 4-fold site of Si, with 4 C at 1.82 Å. The site of Si that holds P is of kind 1 of 2, which has 4 C at 1.88 to 1.89 Å in the perfect crystal."}, "primitive_cell_Å": ["3.0779 0.0000 0.0000", "-1.5390 2.6655 0.0000", "0.0000 0.0000 10.0772"], "supercell_matrix": [[0, 4, 0], [2, -1, -1], [-5, -2, 0]], "nearest_image_Å": 12.3}, "run_times": ["r²SCAN relaxation in VASP, with core levels and a triplet's single point, 3 runs (160 atoms): 224 to 439 s each on 16 vCPUs (AMD EPYC, Intel Xeon).", "r²SCAN relaxation of the perfect cell in VASP, with core levels and Bader charges (160 atoms): 369 s on 16 vCPUs (AMD EPYC).", "r²SCAN single point in VASP, and its Bader charges in critic2, 4 runs (160 atoms): 228 to 301 s each on 16 vCPUs (AMD EPYC, Intel Xeon).", "r²SCAN single points without a core hole and with each, in VASP, from a semilocal warm-up, 4 runs (160 atoms): 296 to 752 s each on 16 vCPUs (AMD EPYC, Intel Xeon).", "HSE06 single point without a core hole, in VASP, from a semilocal warm-up, 4 runs (160 atoms): 400 to 651 s each on 16 vCPUs (AMD EPYC).", "HSE06 single point with a core hole, in VASP, from a semilocal warm-up, 7 runs (160 atoms): 386 to 755 s each on 16 vCPUs (AMD EPYC, Intel Xeon).", "PBEsol single points without a core hole and with each, in VASP, from a semilocal warm-up, 4 runs (160 atoms): 174 to 366 s each on 16 vCPUs (AMD EPYC, Intel Xeon).", "PBEsol single point without a core hole, in VASP, from a semilocal warm-up (160 atoms): 72 s on 16 vCPUs (AMD EPYC)."]}